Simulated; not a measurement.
{"formula": "NbCrIr2", "space_group": "P4/mmm", "property": "magnetocrystalline anisotropy and orbital moments", "method": {"name": "r²SCAN with spin–orbit coupling, in the projected form, by second variation, summed by tetrahedra", "program": "dft", "known_error": "On 20 ferromagnetic metals in our tests, given their measured structures and orders, it had the measured easy direction for 16 and the anisotropy constant within a factor of two for 10, but another order can reverse its sign. r²SCAN has no unique form for spins that can tilt. On 60 random magnets with small cells, in the DFT code but with smearing, older PAW data and coarser k-meshes, the spin–orbit part in its multicollinear form, which we trust less, differed from the projected form's by a median of 21%, and had the other sign for 6. In the projected form, second variation came within 10% of self-consistent runs for 56 of the 58 of those that had both."}, "notes": ["With so heavy an element, second variation can be a third off a self-consistent result.", "The anisotropy is for 0 K, and includes the dipolar energy. We haven't tested the orbital moments against measurements.", "The remaining notes are on the crystal's structure and ground state.", "r²SCAN puts the magnetic metals Cr, Fe and Co too low in energy beside many of their compounds, so one that has been made can seem unstable, most of all where that element is among its competing phases.", "r²SCAN can give a metal moments that are too large, or that the real one lacks, and can choose the wrong order."], "caution": "The crystal's structure or ground state is in some doubt; see the notes after the results.", "values": {"anisotropy_constant_MJ_per_m3": 10.3, "anisotropy_energy_meV_per_magnetic_atom": 3.8, "easy_axis": "b", "hard_axis": "c", "direction_is_clear_of_the_k_point_error": true, "orbital_moments_μB": {"spins along b": {"Cr": 0.045, "Ir": 0.051}, "spins along a": {"Cr": 0.036, "Ir": 0.009}}}, "structure": {"cell": {"a": 3.994, "c": 3.726}, "sites": [["Nb", "1a", 0, 0, 0], ["Cr", "1c", 0.5, 0.5, 0], ["Ir", "2e", 0, 0.5, 0.5]], "relaxed_in": "r²SCAN", "starting_structure": "a calculated one from the Alexandria database"}, "ground_state": {"method": "r²SCAN", "program": "dft", "energy_above_hull_meV_per_atom": 25, "magnetic_order": "antiferromagnetic"}, "notes_on_the_results": {"notes": ["In the calculated order, spins are parallel out to 3.73 Å, and opposed in half of the Cr–Cr pairs at 3.99 Å and in half at 5.46 Å. The real crystal's pattern can be another.", "Spin–orbit coupling is added to the collinear state by second variation. In r²SCAN the spin moments within atomic spheres are Cr ±2.85 μB.", "The easiest direction is b. Spins along a cost 3.81 meV per magnetic atom more, and along c, the hardest, 4.76. The barrier between the first two is K = 10.26 MJ/m³, to within about 0.17 from the k-points and how they are summed. The order has less symmetry than the crystal, and this is for the domain whose spins are reversed by the shortest step along b and kept by that along a.", "In meV per magnetic atom, the energy along a less that along b is made of +3.82 from spin–orbit coupling in second variation with smearing, +0.04 from removing the smearing and −0.06 from the dipolar fields between the atoms (without a sample's shape). Half the change in each element's spin–orbit energy is Nb −0.13, Cr −0.17, Ir +3.91. That splits what two elements cause together equally between them, and would add up to the first part if second order were exact.", "Orbital moments are means over a site's atoms, projected on orthogonalised (Löwdin) atomic orbitals, in second variation, and positive where parallel to the atom's spin.", "The dipolar part is summed over the spin density of the run without spin–orbit coupling. It leaves out each atom's field on itself, taking an atom to be all the points that lie nearest to it.", "In its projected form, r²SCAN sees the spin density only along the direction that is being tested, so a tilt of the spins away from that direction has no exchange field.", "The finest k-mesh has 3,920 points. The directions' energies are summed on it by tetrahedra, which have no smearing but converge more slowly with the k-mesh. The density, the spin and orbital moments and the elements' shares have a Gaussian smearing of 0.1 eV. The PAW data and the cutoff, of 627 eV, are the defaults of the DFT code.", "The remaining notes are on the crystal's structure and ground state.", "In its magnetic order, a distortion strains the crystal by up to 0.4%, which is averaged out in the structure that is given."]}, "run_times": {"this_property": ["r²SCAN single point (8 atoms, 490 k-points, spin-polarised): 55 s on 4 vCPUs (Intel Xeon).", "NumPy and SciPy, dipolar sum over the spin density: 6 s on 4 vCPUs (Intel Xeon).", "r²SCAN single point with force-theorem magnetic anisotropy, continued from the converged state (8 atoms, 490 k-points, 3,920-point k-mesh for the non-self-consistent bands, spin-polarised): 8.8 min on 4 vCPUs (Intel Xeon).", "Together these used 39 vCPU-minutes."]}}